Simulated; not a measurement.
{"formula": "Hf3Pt12Al", "space_group": "P4/mmm", "property": "plasma frequency and Fermi velocity", "method": {"name": "r²SCAN", "program": "The DFT code and BoltzTraP2 26.3.1", "known_error": "In our tests on 28 metals, its plasma frequencies missed the measured ones by 13% in the median and were mostly too high, most of all in the magnets Fe and FeSn, at 1.7 and 2.6 times the measured."}, "notes": ["BoltzTraP2 interpolated the bands from 546 irreducible k-points. The sums over the Fermi surface are at 300 K, without spin–orbit coupling. The plasma frequency is Drude's, unscreened. All electrons are taken to have one mean free path λ, which isn't calculated. Correlations that make electrons heavier are left out."], "values": {"plasma_frequency_eV": 2.51, "rms_fermi_velocity_1e5_m_per_s": 3.67, "resistivity_times_mean_free_path_1e-16_ohm_m2": 32.2, "lowest_plasma_frequency_eV": 2.18, "highest_plasma_frequency_eV": 2.66, "resistivity_times_mean_free_path_along_best_axis_1e-16_ohm_m2": 29.4, "resistivity_times_mean_free_path_along_worst_axis_1e-16_ohm_m2": 39.6}, "structure": {"cell": {"a": 3.984, "c": 15.87}, "sites": [["Hf", "1a", 0, 0, 0], ["Hf", "2g", 0, 0, 0.2555], ["Pt", "1c", 0.5, 0.5, 0], ["Pt", "1d", 0.5, 0.5, 0.5], ["Pt", "2h", 0.5, 0.5, 0.2529], ["Pt", "4i", 0, 0.5, 0.1266], ["Pt", "4i", 0, 0.5, 0.3791], ["Al", "1b", 0, 0, 0.5]], "relaxed_in": "r²SCAN", "starting_structure": "a calculated one from the Alexandria database"}, "ground_state": {"method": "r²SCAN", "program": "dft", "energy_above_hull_meV_per_atom": 0, "magnetic_order": "none"}, "notes_on_the_results": {"notes": ["The plasma frequency is 2.66 eV in the ab plane and 2.18 along c, with a root mean square of 2.51. On their own k-mesh, these sums have 0.28 states per eV and atom at the Fermi level.", "The resistivity times λ is 29.4 × 10⁻¹⁶ Ω m² in the ab plane and 39.6 along c, with a harmonic mean of 32.2."]}, "run_times": {"this_property": ["r²SCAN single point with band energies, 7 runs (16 atoms, 196 k-points): from 20 s (bands at 44 k-points) to 94 s (bands at 320 k-points) on 16 vCPUs (Intel Xeon), summing to 6.9 min.", "BoltzTraP2, band interpolation and Boltzmann transport, 4 runs (16 atoms, 11 bands): from 4 s (44 irreducible k-points) to 9 s (546 irreducible k-points) on 4 vCPUs (AMD EPYC), summing to 22 s.", "Together these used 1.9 vCPU-hours."]}}